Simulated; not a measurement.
{"formula": "Ba2Sb", "space_group": "I4/mmm", "property": "electric field gradients and quadrupole couplings", "method": {"name": "r²SCAN+rVV10", "program": "dft", "known_error": "In our tests on 74 crystals, 83 quadrupole couplings of various elements lay typically 10% from the measured ones, and within 25% four times in five, though small ones can be far off."}, "notes": ["The gradients are for atoms at rest. Vzz is the tensor's principal value of largest size. A coupling is the size of eQVzz/h, for the isotope's tabulated quadrupole moment Q (Stone, IAEA, INDC(NDS)-0833, 2021). A site's number counts its element's sites in the structure's order.", "Spin–orbit coupling is left out, which can move the gradients at and beside Sb. In our tests it moved some heavy elements' by next to nothing, and Bi's in Bi₂Se₃ by over half."], "caution": "Some of these results are doubtful; see the notes after them.", "structure": {"cell": {"a": 5.195, "c": 18.937}, "sites": [["Ba", "4c", 0, 0.5, 0], ["Ba", "4e", 0, 0, 0.1803], ["Sb", "4e", 0, 0, 0.3661]], "relaxed_in": "r²SCAN+rVV10", "starting_structure": "a calculated one from the Materials Project"}, "values": {"sites": {"Ba1": {"Vzz_1e21_V_per_m2": 11.5, "asymmetry": 0.8, "isotope": "137Ba", "quadrupole_coupling_size_MHz": 65.4, "highest_NQR_line_MHz": 36.0}, "Ba2": {"Vzz_1e21_V_per_m2": -0.86, "asymmetry": 0.0, "isotope": "137Ba", "quadrupole_coupling_size_MHz": 4.88, "highest_NQR_line_MHz": 2.44}, "Sb": {"Vzz_1e21_V_per_m2": -2.74, "asymmetry": 0.0, "Vzz_axis": "along c (towards a neighbouring Ba)", "isotope": "121Sb", "quadrupole_coupling_size_MHz": 36.0, "highest_NQR_line_MHz": 10.8}}}, "ground_state": {"method": "r²SCAN+rVV10", "program": "dft", "energy_above_hull_meV_per_atom": 22, "magnetic_order": "none"}, "notes_on_the_results": {"notes": ["By Löwdin's projections, Sb's p orbital along the axis of Vzz holds 1.33 electrons, and the two across it 1.33 each on average. These counts move charge from anions to cations, so they compare only between sites with like neighbours, and to about 0.03 electron. So small an imbalance says little about the gradient.", "At Ba1 and Ba2, a coarser mesh of k-points may change the gradient by up to a quarter, or by 0.04 × 10²¹ V/m² where it is small.", "Where the asymmetry is near 1, Vzz's sign and axis say little."]}, "run_times": {"this_property": ["r²SCAN+rVV10 single point with electric field gradients (6 atoms, 1,728 k-points): 9 s on 16 vCPUs (AMD EPYC).", "r²SCAN+rVV10 single point with electric field gradients (6 atoms, 800 k-points): 18 s on 4 vCPUs (AMD EPYC).", "r²SCAN+rVV10 single point (6 atoms, 392 k-points): 16 s on 4 vCPUs (AMD EPYC).", "Together these used 4.7 vCPU-minutes."]}}